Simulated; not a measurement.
{"series": "Ru(EtCp)(dmpd)* → Ru(CH3C(CH)CHC(CH2)CH3)(EtCp)* + H* (dmpd is 2,4-dimethylpentadienyl, C7H11) (EtCp is ethylcyclopentadienyl, C7H9), on the clean faces of conductors", "what_changes": "the face", "about": "These values are gathered from the members' own records, and the series may have further members that aren't given here. A pair of members is compared in the methods that have both. The methods disagree on it if two put it in opposite orders, each by more than any stated margin, and it's otherwise too close to tell if one is within that margin. Signs are counted likewise. A percentage is null where the mean size is within the margin. Agreement between methods doesn't show that they're right.", "quantities": [{"quantity": "the reaction's energy, in eV", "methods_and_checks": ["Plane-wave PAW DFT. rev-vdW-DF2 made the structures and vibrations, from starts that learned potentials proposed, and r²SCAN+rVV10, optB88-vdW and RPBE are single points on those structures. optB88-vdW is close kin to rev-vdW-DF2, so their agreement shows little, and RPBE has no dispersion, so it binds large fragments too weakly. A star marks what is adsorbed. Each fragment is alone in its cell on a clean face, where a film that grows is crowded and rough. Energies are electronic, with no zero-point energy unless they say so. Against 9 binding energies of H, O and small molecules on Ru, Rh and Ir, derived from measurements, the mean absolute error was 0.33 eV (29% of the mean size) in rev-vdW-DF2, 0.49 (43%) in r²SCAN+rVV10, 0.33 (29%) in optB88-vdW and 0.29 (25%) in RPBE. In rev-vdW-DF2, all of them were too strong. RPBE's error is mostly that of NH₃ and two alkanes, which it binds too weakly or not at all. In rev-vdW-DF2, 7 differences between them of over 0.2 eV (0.61 on average) were 25% off, and 100% had the right sign. So rev-vdW-DF2 missed our pass mark (0.2 eV and 25%, with differences under 50% off and 85% right in sign). Trends between faces are barely tested. No measured case had a halogen, a precursor or a large ligand, or was on Mo or a compound. In all 26 whole reactions that were checked against tabulated enthalpies (of metal halides, carbonyls and RuO₄), all four methods put the way from the gaseous precursor to the film too far uphill, by a mean 1.6 to 1.9 eV a molecule (47% to 57% of the mean size). Their spread doesn't show this error, and how it's shared among the steps is unknown."], "members": [{"member": "Ru(0001)", "note": "Ru(EtCp)(dmpd)* is taken as it lands from the gas, with no full bond from its Ru to the slab. A form with one may be much lower, and may be the one in which it lands on another face. ", "rev-vdW-DF2": -2.95, "r²SCAN+rVV10": -3.11, "optB88-vdW": -2.75, "RPBE": -1.98}, {"member": "Ru(10-15)", "note": "Ru(CH3C(CH)CHC(CH2)CH3)(EtCp)* has a ring that lies on the slab, and holds its Ru by only one carbon, so it's well on the way to splitting.", "r²SCAN+rVV10": -1.56, "optB88-vdW": -1.31, "RPBE": -1.04}]}, {"quantity": "the barrier, as the rise from the reactants to the highest of them, the top and the products, in eV", "methods_and_checks": ["Plane-wave PAW DFT. rev-vdW-DF2 made the structures and vibrations, from starts that learned potentials proposed, and r²SCAN+rVV10, optB88-vdW and RPBE are single points on those structures. optB88-vdW is close kin to rev-vdW-DF2, so their agreement shows little, and RPBE has no dispersion, so it binds large fragments too weakly. A star marks what is adsorbed. Each fragment is alone in its cell on a clean face, where a film that grows is crowded and rough. Energies are electronic, with no zero-point energy unless they say so. Against 15 barriers of small molecules on Ru, Rh, Ir and NiAl, derived from measurements (three are those of functionals that match molecular beams, one of them RPBE), the mean absolute error was 0.41 eV (46% of the mean size) in rev-vdW-DF2, 0.50 (55%) in r²SCAN+rVV10, 0.35 (39%) in optB88-vdW and 0.16 (18%) in RPBE. On average rev-vdW-DF2 put the 7 from the gas 0.56 eV (77%) too low, the 5 splittings on the surface 0.29 eV (31%) too low and the 3 recombinations 0.28 eV (22%) too high. In rev-vdW-DF2, 29 differences between them of over 0.2 eV (0.87 on average) were 58% off, and 86% had the right sign. So rev-vdW-DF2 missed our pass mark (0.2 eV and 25%, with differences under 50% off and 85% right in sign). RPBE met it. Trends between faces are barely tested. No measured case had a halogen, a precursor or a large ligand, or was on Mo or a silicide. In all 26 whole reactions that were checked against tabulated enthalpies (of metal halides, carbonyls and RuO₄), all four methods put the way from the gaseous precursor to the film too far uphill, by a mean 1.6 to 1.9 eV a molecule (47% to 57% of the mean size). Their spread doesn't show this error, and how it's shared among the steps is unknown."], "members": [{"member": "Ru(0001)", "note": "Ru(EtCp)(dmpd)* is taken as it lands from the gas, with no full bond from its Ru to the slab. A form with one may be much lower, and may be the one in which it lands on another face. ", "rev-vdW-DF2": 0.38, "r²SCAN+rVV10": 0.36, "optB88-vdW": 0.55, "RPBE": 1.07}, {"member": "Ru(10-15)", "note": "Ru(CH3C(CH)CHC(CH2)CH3)(EtCp)* has a ring that lies on the slab, and holds its Ru by only one carbon, so it's well on the way to splitting.", "r²SCAN+rVV10": 0.36, "optB88-vdW": 0.38, "RPBE": 0.37}]}]}